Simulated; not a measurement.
{"formula": "RbF", "space_group": "Fm-3m", "property": "the bulk modulus, at the volume where the RPA's energy is least", "method": {"name": "the RPA on the bulk modulus, starting from the crystal as relaxed in r²SCAN", "program": "VASP 6.6.1; our DFT code", "by_quantity": ["bulk modulus: RPA"], "in_general": "Exact exchange plus correlation in the random-phase approximation (RPA), on r²SCAN's orbitals, at five volumes, without vibrations. The ground state's own method gives the curve's shape. Against measurements listed by Goldzak et al. (2022) and Levämäki et al. (2014), it missed on average by 2% for seven simple insulators, 4% for ten nonmagnetic transition metals and 7% for five soft metals. r²SCAN missed by 3, 8 and 6%. VASP gives the exchange and correlation energies, or our DFT code for a soft metal, and in a check the other repeats them. Our own scripts choose the cells, combine and extrapolate the runs, and fit the curve.", "caveats": ["The error is judged from the energies' scatter and their changes with the settings, and from the error of the volume, on which a modulus depends steeply. It leaves out the RPA's own error."]}, "notes": ["VASP calculated the energy by the RPA, with exact exchange, on r²SCAN's orbitals, at 18.32, 20.25, 22.38, 24.73 and 27.34 Å³ per atom.", "The error is judged from the energies' scatter and their changes with the settings, and from the error of the volume, on which a modulus depends steeply. It leaves out the RPA's own error. The calculations went as far as 125 k-points."], "structure": {"cell": {"a": 5.636}, "sites": [["Rb", "4a", 0, 0, 0], ["F", "4b", 0.5, 0.5, 0.5]], "relaxed_in": "r²SCAN", "starting_structure": "a measured one from the Crystallography Open Database"}, "values": {"bulk_modulus_by_the_RPA_in_GPa": 30}, "notes_on_the_results": {"notes": ["Bulk modulus by the RPA: 30 ± 3 GPa, at zero pressure and without vibrations. That is at 22.09 Å³ per atom, where its energy is least.", "From the same cells r²SCAN gives 30 GPa, at its own 22.38 Å³ per atom, and 32 at the RPA's volume.", "At those volumes the RPA's energy lies 90, 17, 0, 27 and 76 meV per atom above the lowest of them, and r²SCAN's figures are 104, 23, 0, 19 and 69.", "r²SCAN's curve is scaled and tilted to fit the RPA's energies, which scatter about it by 2.1 meV per atom. The symmetry is kept, so nothing here tests whether the crystal is stable."], "on_the_method": {"uncertainty_of_the_calculation": {"bulk modulus": "2.5 GPa"}}}, "run_times": {"this_calculation": ["Our DFT code, r²SCAN relaxation in a fixed cell, 5 runs (2 atoms, 1,024 k-points, 1 step): 1 to 2 s each on 4 vCPUs, summing to 9 s."]}}